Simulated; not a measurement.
{"formula": "ZrCl3", "space_group": "P6_3/mcm", "property": "cell", "units": {"volume": "Å³ per atom", "a": "Å", "c": "Å"}, "notes": ["A calculated cell leaves out zero-point and thermal expansion, unless its method names them.", "The starting structure is a calculated one from the Materials Project, with 8 atoms in the primitive cell.", "This is the usual hexagonal ZrCl₃. We have no sound measured structure of a monoclinic one.", "Each ground state has the lowest of a few collinear magnetic orders, which needn't be the real crystal's.", "A method without structure_from relaxed the crystal itself. Its time sums all of its runs on this crystal, with any search of magnetic orders. A method with structure_from starts from that ground state, whose runs its time leaves out, and so does one with relaxed_again_from, which then relaxes the crystal by its own method. Runs on elements and free atoms, which many crystals share, are mostly left out too. Machines differ, so like runs' times can differ severalfold. K-points are counted before symmetry."], "caution": "Some of these results are doubtful; see the notes after them.", "calculated": {"learned potentials": [{"method": "MACE-MPA-0 (a learned potential that was trained on PBE), at its own relaxed structure and not DFT's", "program": "UPET 0.3.1; MACE 0.3.16; ASE 3.30", "calculation": "a look by learned potentials", "notes": ["If its parts are held together only weakly, the volume can be far off, since the energy then changes little with the gaps between them and no potential has dispersion.", "The ground state's runs didn't search the filling of the open d or f shell, so a state of lower energy, perhaps with a gap, may have been missed."], "values": {"volume": 38.87}, "vCPU_hours": 0.48, "longest_run": "The learned potentials MACE-MPA-0, PET-MAD, PET-OMat and PET-OMATPES, relaxation in each (30 atoms): 52 s on 4 vCPUs (AMD EPYC)", "time_is_shared_with": ["PET-OMATPES", "PET-OMat"]}, {"method": "PET-OMat (a learned potential that was trained on PBE), at its own relaxed structure and not DFT's", "program": "UPET 0.3.1; MACE 0.3.16; ASE 3.30", "calculation": "a look by learned potentials", "notes": ["If its parts are held together only weakly, the volume can be far off, since the energy then changes little with the gaps between them and no potential has dispersion.", "The ground state's runs didn't search the filling of the open d or f shell, so a state of lower energy, perhaps with a gap, may have been missed."], "values": {"volume": 32.98}, "vCPU_hours": 0.48, "longest_run": "The learned potentials MACE-MPA-0, PET-MAD, PET-OMat and PET-OMATPES, relaxation in each (30 atoms): 52 s on 4 vCPUs (AMD EPYC)", "time_is_shared_with": ["PET-OMATPES", "MACE-MPA-0"]}, {"method": "PET-OMATPES (a learned potential that was trained on r²SCAN), at its own relaxed structure and not DFT's", "program": "UPET 0.3.1; MACE 0.3.16; ASE 3.30", "calculation": "a look by learned potentials", "notes": ["If its parts are held together only weakly, the volume can be far off, since the energy then changes little with the gaps between them and no potential has dispersion.", "The ground state's runs didn't search the filling of the open d or f shell, so a state of lower energy, perhaps with a gap, may have been missed."], "values": {"volume": 28.34}, "vCPU_hours": 0.48, "longest_run": "The learned potentials MACE-MPA-0, PET-MAD, PET-OMat and PET-OMATPES, relaxation in each (30 atoms): 52 s on 4 vCPUs (AMD EPYC)", "time_is_shared_with": ["PET-OMat", "MACE-MPA-0"]}], "the local density approximation": [{"method": "LDA", "program": "our DFT code", "values": {"volume": 24.51, "a": 6.171, "c": 5.946}, "magnetic_order": "none", "vCPU_hours": 0.092, "longest_run": "Our DFT code, LDA single point (16 atoms, 108 k-points, spin-polarised, light settings): 10 s on 4 vCPUs (AMD EPYC)"}], "GGAs": [{"method": "BLYP", "program": "our DFT code", "caution": "Some of these results are doubtful; see the notes after them.", "values": {"volume": 83.94, "a": 11.201, "c": 6.181}, "magnetic_order": "none", "vCPU_hours": 3.0, "longest_run": "Our DFT code, BLYP relaxation (8 atoms, 1,728 k-points, 28 steps): 21 min on 4 vCPUs (Intel Xeon)"}, {"method": "PBE", "program": "VASP 6.6.1", "caution": "Some of these results are doubtful; see the notes after them.", "values": {"volume": 34.66, "a": 7.26, "c": 6.074}, "magnetic_order": "none"}, {"method": "PBE", "program": "our DFT code", "caution": "Some of these results are doubtful; see the notes after them.", "values": {"volume": 34.4, "a": 7.232, "c": 6.076}, "magnetic_order": "none", "vCPU_hours": 2.1, "longest_run": "Our DFT code, PBE single point (16 atoms, 400 k-points, spin-polarised, light settings): 71 s on 16 vCPUs (Intel Xeon)"}, {"method": "PBEsol", "program": "our DFT code", "values": {"volume": 29.38, "a": 6.724, "c": 6.003}, "magnetic_order": "none", "vCPU_hours": 0.31, "longest_run": "Our DFT code, PBEsol relaxation (8 atoms, 576 k-points, spin-polarised, 6 steps): 27 s on 16 vCPUs (Intel Xeon)"}, {"method": "PBEsol", "program": "VASP 6.6.1", "values": {"volume": 29.36, "a": 6.722, "c": 6.003}, "magnetic_order": "none"}, {"method": "revPBE", "program": "our DFT code", "caution": "Some of these results are doubtful; see the notes after them.", "values": {"volume": 46.62, "a": 8.39, "c": 6.118}, "magnetic_order": "none", "vCPU_hours": 2.0, "longest_run": "Our DFT code, revPBE relaxation (8 atoms, 1,728 k-points, 17 steps): 7.1 min on 4 vCPUs (Intel Xeon)"}, {"method": "RPBE", "program": "our DFT code", "caution": "Some of these results are doubtful; see the notes after them.", "values": {"volume": 39.6, "a": 7.725, "c": 6.13}, "magnetic_order": "none", "vCPU_hours": 1.2, "longest_run": "Our DFT code, RPBE relaxation (8 atoms, 1,728 k-points, 10 steps): 4.9 min on 4 vCPUs (Intel Xeon)"}], "GGAs with dispersion forces": [{"method": "BEEF-vdW", "program": "VASP 6.6.1", "values": {"volume": 29.45, "a": 6.683, "c": 6.092}, "magnetic_order": "none"}, {"method": "optB86b-vdW", "program": "VASP 6.6.1", "values": {"volume": 26.24, "a": 6.345, "c": 6.021}, "magnetic_order": "none"}, {"method": "optB88-vdW", "program": "VASP 6.6.1", "values": {"volume": 26.36, "a": 6.345, "c": 6.048}, "magnetic_order": "none"}, {"method": "PBE+D3", "program": "our DFT code", "values": {"volume": 26.26, "a": 6.354, "c": 6.008}, "magnetic_order": "none", "vCPU_hours": 0.29, "longest_run": "Our DFT code, PBE+D3 relaxation (8 atoms, 8×8×8 k-mesh, spin-polarised, 5 steps): 17 s on 16 vCPUs (AMD EPYC)"}, {"method": "rev-vdW-DF2", "program": "VASP 6.6.1", "values": {"volume": 26.38, "a": 6.357, "c": 6.031}, "magnetic_order": "none"}, {"method": "revPBE+D3", "program": "our DFT code", "values": {"volume": 25.46, "a": 6.259, "c": 6.003}, "magnetic_order": "none", "vCPU_hours": 1.5, "longest_run": "Our DFT code, revPBE+D3 single point (16 atoms, 864 k-points, spin-polarised, light settings): 3.4 min on 4 vCPUs (Intel Xeon)"}, {"method": "rVV10", "program": "VASP 6.6.1", "values": {"volume": 26.3, "a": 6.313, "c": 6.096}, "magnetic_order": "none"}, {"method": "vdW-DF-cx", "program": "VASP 6.6.1", "values": {"volume": 27.06, "a": 6.451, "c": 6.007}, "magnetic_order": "none"}, {"method": "vdW-DF2", "program": "VASP 6.6.1", "values": {"volume": 28.35, "a": 6.504, "c": 6.192}, "magnetic_order": "none"}, {"method": "vdW-DF3-opt2", "program": "VASP 6.6.1", "values": {"volume": 25.87, "a": 6.301, "c": 6.019}, "magnetic_order": "none"}], "meta-GGAs": [{"method": "LAK", "program": "VASP 6.6.1", "values": {"volume": 26.98, "a": 6.386, "c": 6.112}, "magnetic_order": "antiferromagnetic"}, {"method": "MS2", "program": "VASP 6.6.1", "values": {"volume": 29.84, "a": 6.753, "c": 6.045}, "magnetic_order": "antiferromagnetic, too faint to trust"}, {"method": "revTPSS", "program": "VASP 6.6.1", "caution": "Some of these results are doubtful; see the notes after them.", "values": {"volume": 40.33, "a": 7.852, "c": 6.044}, "magnetic_order": "none"}, {"method": "r²SCAN", "program": "our DFT code", "values": {"volume": 28.42, "a": 6.592, "c": 6.043}, "magnetic_order": "antiferromagnetic, too faint to trust", "vCPU_hours": 2.9, "longest_run": "Our DFT code, r²SCAN single point (16 atoms, 900 k-points, spin-polarised, light settings): 4.5 min on 16 vCPUs (Intel Xeon)"}, {"method": "r²SCAN", "program": "VASP 6.6.1", "values": {"volume": 28.38, "a": 6.587, "c": 6.044}, "magnetic_order": "antiferromagnetic, too faint to trust"}, {"method": "r²SCAN+D3", "program": "our DFT code", "values": {"volume": 26.46, "a": 6.372, "c": 6.019}, "magnetic_order": "antiferromagnetic, too faint to trust", "vCPU_hours": 2.7, "longest_run": "Our DFT code, r²SCAN+D3 relaxation (8 atoms, 3,072 k-points, 2 steps): 3.5 min on 4 vCPUs (Intel Xeon)"}, {"method": "r²SCAN+D4", "program": "our DFT code", "values": {"volume": 27.11, "a": 6.446, "c": 6.029}, "magnetic_order": "antiferromagnetic, too faint to trust", "vCPU_hours": 2.6, "longest_run": "Our DFT code, r²SCAN+D4 relaxation (8 atoms, 3,072 k-points, 3 steps): 3.4 min on 4 vCPUs (Intel Xeon)"}, {"method": "r²SCAN+rVV10", "program": "our DFT code", "values": {"volume": 26.2, "a": 6.343, "c": 6.016}, "magnetic_order": "antiferromagnetic, too faint to trust", "vCPU_hours": 3.1, "longest_run": "Our DFT code, r²SCAN+rVV10 single point with band energies (8 atoms, 1,728 k-points, bands at 51 k-points, spin-polarised): 6.2 min on 4 vCPUs (Intel Xeon)"}, {"method": "r²SCAN-L", "program": "VASP 6.6.1", "values": {"volume": 27.6, "a": 6.506, "c": 6.023}, "magnetic_order": "none"}], "hybrid functionals": [{"method": "B3LYP", "program": "our DFT code", "caution": "Some of these results are doubtful; see the notes after them.", "values": {"volume": 72.8, "a": 10.433, "c": 6.179}, "magnetic_order": "antiferromagnetic, undecided", "vCPU_hours": 15, "longest_run": "Our DFT code, B3LYP relaxation (8 atoms, 4×4×4 k-mesh, spin-polarised, 20 steps): 19 min on 16 vCPUs (AMD EPYC)"}, {"method": "HSE06", "program": "our DFT code", "caution": "Some of these results are doubtful; see the notes after them.", "values": {"volume": 33.91, "a": 7.171, "c": 6.092}, "magnetic_order": "antiferromagnetic, undecided", "vCPU_hours": 4.0, "longest_run": "Our DFT code, HSE06 relaxation (8 atoms, 4×4×4 k-mesh, spin-polarised, 9 steps): 5.8 min on 16 vCPUs (AMD EPYC)"}, {"method": "HSE06+D3", "program": "our DFT code", "values": {"volume": 25.61, "a": 6.264, "c": 6.028}, "magnetic_order": "antiferromagnetic, undecided", "vCPU_hours": 5.4, "longest_run": "Our DFT code, HSE06+D3 relaxation (8 atoms, 4×4×4 k-mesh, spin-polarised, 6 steps): 4.1 min on 16 vCPUs (AMD EPYC)"}, {"method": "HSEsol", "program": "our DFT code", "values": {"volume": 29.6, "a": 6.73, "c": 6.037}, "magnetic_order": "antiferromagnetic, undecided", "vCPU_hours": 5.4, "longest_run": "Our DFT code, HSEsol relaxation (8 atoms, 4×4×4 k-mesh, spin-polarised, 8 steps): 7.2 min on 16 vCPUs (AMD EPYC)"}, {"method": "PBE0", "program": "our DFT code", "caution": "Some of these results are doubtful; see the notes after them.", "values": {"volume": 33.86, "a": 7.164, "c": 6.095}, "magnetic_order": "antiferromagnetic, undecided", "vCPU_hours": 4.8, "longest_run": "Our DFT code, PBE0 relaxation (8 atoms, 4×4×4 k-mesh, spin-polarised, 9 steps): 4.3 min on 16 vCPUs (AMD EPYC)"}, {"method": "r²SCAN0", "program": "our DFT code", "values": {"volume": 28.67, "a": 6.596, "c": 6.085}, "magnetic_order": "antiferromagnetic, undecided", "vCPU_hours": 2.9, "longest_run": "Our DFT code, r²SCAN0 relaxation (8 atoms, 4×4×4 k-mesh, spin-polarised, 5 steps): 2.1 min on 16 vCPUs (AMD EPYC)"}, {"method": "r²SCANh", "program": "our DFT code", "values": {"volume": 28.47, "a": 6.581, "c": 6.073}, "magnetic_order": "antiferromagnetic, undecided", "vCPU_hours": 2.5, "longest_run": "Our DFT code, r²SCANh relaxation (8 atoms, 4×4×4 k-mesh, spin-polarised, 4 steps): 2.0 min on 16 vCPUs (AMD EPYC)"}]}, "without_a_value": [{"methods": ["AM05 in VASP"], "why": "It gave no result. The electrons did not reach self-consistency."}, {"methods": ["OFR2 in VASP"], "why": "Our set-up doesn't run it."}], "notes_on_the_results": {"notes_on_several_methods": [{"methods": ["BLYP", "revPBE", "revTPSS", "B3LYP"], "note": "Its relaxation moved far from the starting structure, so its bonding may differ from the real crystal's."}, {"methods": ["BLYP", "PBE", "revPBE", "RPBE", "revTPSS", "B3LYP", "HSE06", "PBE0"], "note": "Its layers, chains or molecules are all but unbound in this functional, so its volume probably depends on where the relaxation stopped."}]}}